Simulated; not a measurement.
{"formula": "Ag3SeF", "space_group": "P2_1/c", "property": "spin–orbit splittings at the band edges", "method": {"name": "r²SCAN with spin–orbit coupling", "program": "dft", "known_error": "In our tests on 11 semiconductors with no atom heavier than tellurium, r²SCAN's split-off energies were typically 5% under the measured ones (in Carrier and Wei, arXiv:cond-mat/0403409), while its gaps are usually too narrow, and its spin splittings have had only one test against measurement (Sakano et al., arXiv:1205.3005)."}, "notes": ["The bands, and so the gap, were made self-consistent with spin–orbit coupling, with no atom moved.", "The crystal has an inversion, which with time reversal keeps every level twofold, so no band's spins are split.", "Coordinates of k are in the reciprocal axes of the conventional cell.", "The remaining notes are on the crystal's structure and ground state.", "r²SCAN puts Cu's and Ag's filled d levels too high, so such a compound's gap is typically 0.6 to 1.1 eV too narrow, and can close."], "values": {"r²SCAN_gap_without_the_coupling_eV": 0.21, "r²SCAN_gap_with_the_coupling_eV": 0.2, "valence_top_at": "Γ", "conduction_bottom_at": "near k = (0.03, 0, −0.18)", "valence_spin_splitting_meV": 0, "valence_spin_splitting_coefficient_α_eV_Å": 0, "conduction_spin_splitting_meV": 0, "conduction_spin_splitting_coefficient_α_eV_Å": 0}, "structure": {"cell": {"a": 6.866, "b": 5.444, "c": 11.288, "beta": 114.41}, "sites": [["Ag", "4e", 0.0663, 0.0573, 0.2485], ["Ag", "4e", 0.1416, 0.2074, 0.9926], ["Ag", "4e", 0.3929, 0.0148, 0.8593], ["Se", "4e", 0.215, 0.7041, 0.96], ["F", "4e", 0.3778, 0.1918, 0.2144]], "relaxed_in": "r²SCAN", "starting_structure": "a calculated one from the Open Quantum Materials Database"}, "ground_state": {"method": "r²SCAN", "program": "dft", "energy_above_hull_meV_per_atom": 0, "magnetic_order": "none"}, "notes_on_the_results": {"notes": ["Without the coupling, neither edge is a threefold level that lies clear of the other bands, so no split-off energy is given."]}, "run_times": {"this_property": ["r²SCAN+SOC single point with band energies (20 atoms, 36 k-points, with a search for the band edges over many further k-points): 41 s on 16 vCPUs (AMD EPYC)."]}}